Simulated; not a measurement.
{"formula": "ZrO2", "space_group": "Pca2_1", "property": "point defect", "of": {"defect": "Ru on Zr's site"}, "method": {"name": "DD-RSH-CAM supercell at one k-point, with the atoms relaxed from where r²SCAN left them after a search in PBEsol, and corrected for its size", "program": "VASP 6.6.1, with our DFT code for the band gap and the permittivities, and pydefect 0.10.1 for the correction", "known_error": "Only four levels of V to Ni in semiconductors were checked, which were 0.5 eV from measured ones on average and up to 1.2; those tests had no relaxation in the hybrid and no 4d or 5d guest. This method failed a later check on impurities of many sorts, though it would have passed without the cases in Ge. It missed 6 of 24 measured levels, and we allowed at most a fifth. With each missed one put at a band edge, it was off by 19% of the gap on average, and a guess of mid-gap by 28%. That leaves out 82 more, which it hadn't settled or hadn't been run for. Of the 17 in hosts other than Ge it missed 3, and was off by 14%, against that guess's 25%."}, "notes": ["Charges from +4 to −4 were calculated, in a supercell of 96 atoms whose images lie 10.6 Å apart. There, at one mean-value k-point, away from Γ, VASP relaxed 100 defect structures with PBEsol, and then, with r²SCAN, the best at each charge that the defect held. A relaxation stops, often at its first step in the second functional, once it is predicted to gain under 4 meV more in the first or 8 meV in the second, and that gain is counted. One that runs out of steps may have up to 50 meV left. The size correction (after Kumagai and Oba) uses a static permittivity of 22 to 28 by axis.", "The remaining notes are on the crystal's structure and ground state.", "The gap in r²SCAN is typically 20 to 30% too narrow, by our tests."], "caution": "Some of these results are doubtful; see the notes after them.", "structure": {"cell": {"a": 5.287, "b": 5.073, "c": 5.098}, "sites": [["Zr", "4a", 0.0306, 0.2336, 0], ["O", "4a", 0.1342, 0.4323, 0.3582], ["O", "4a", 0.2294, 0.9637, 0.7512]], "relaxed_in": "r²SCAN", "starting_structure": "a calculated one from the Materials Project"}, "values": {"stable_charges": null, "transition_levels": null}, "ground_state": {"method": "r²SCAN", "program": "our DFT code", "energy_above_hull_meV_per_atom": 17, "magnetic_order": "none"}, "notes_on_the_results": {"notes": ["VASP then relaxed the perfect cell and nine of the defect's structures in DD-RSH-CAM, on the same lattice. The perfect cell's atoms moved by up to 0.06 Å, which gained 0.17 eV, and the defect's structures were given the same moves beforehand. The valence-band top is the perfect cell's highest level, moved by r²SCAN's step from its k-point to the true top. The gap of 6.44 eV is DD-RSH-CAM's by our DFT code on r²SCAN's structure, plus the 0.04 eV by which relaxing widened it at the cell's k-point. DD-RSH-CAM's share of exact exchange falls from 100% at short range to 20% at long range, which is the inverse of the crystal's electronic permittivity, and is half way between at 0.3 Å. Where a band edge is made of d levels whose shell isn't full, DD-RSH-CAM's gap can be far too wide: by 1 to 3 eV in the monoxides from MnO to NiO (Liu et al., 2020, J. Phys.: Condens. Matter 32, 015502). In our tests it is 0.7 eV too wide in TiO₂, whose shell is empty, and in LiCoO₂, whose cobalt has no moment, it is 6.5 eV where HSE06 gives 4.2.", "With r²SCAN, VASP also ran the states that are stable or nearly so in a larger supercell, of 192 atoms whose images lie 14.4 Å apart, but at a charge of +4, a filled level lies too near an empty one there to be sure that it holds its electrons. So they all keep the first cell's energies, of which that state's is less sure than usual.", "Its levels in DD-RSH-CAM aren't settled, since not every run finished soundly.", "Counting from the valence-band top, the study from r²SCAN's energies, in HSE06's gap of 5.5 eV, has (+4/+3) at 0.29 eV; (+3/+2) at 0.53 eV; (+2/+1) at 0.96 eV; (+1/0) at 2.21 eV; (0/−1) at 2.87 eV; (−1/−2) at 3.76 eV; (−2/−4) at 4.40 eV. That puts (+4/+3) 5.21 eV, (+3/+2) 4.96 eV, (+2/+1) 4.53 eV, (+1/0) 3.28 eV, (0/−1) 2.62 eV, (−1/−2) 1.74 eV and (−2/−4) 1.09 eV below HSE06's conduction-band bottom.", "These further numbers aren't settled. By DD-RSH-CAM's own states, at +4, +2, +1, 0, −1, −2, −3 and −4, (+4/+2) lies 0.09 eV above the valence-band top, (+2/+1) lies 0.86 eV above the valence-band top, (+1/0) lies 2.35 eV above the valence-band top, (0/−1) lies 3.14 eV above the valence-band top, (−1/−2) lies 2.07 eV below the conduction-band bottom and (−2/−4) lies 1.16 eV below the conduction-band bottom.", "The functionals r²SCAN and HSE06 agree that this defect can turn positive (a donor level) or negative (an acceptor level), but not on its charges: in r²SCAN it is stable at a charge of +4, +3, +2, +1, 0, −1, −2 and −4; in HSE06 at +3, +2, +1, 0, −1, −2 and −4. A level counts here however deep it is, and needn't dope the crystal. The defect has no settled list of charges in DD-RSH-CAM. Of the levels that can be compared, (+2/+1) differs most: r²SCAN and HSE06 put it 17% and 10% of the way up their gaps, and differ by 7% of the gap. Levels that aren't settled in DD-RSH-CAM are left out of this comparison, and the functionals may differ more on those. These results aren't independent: each hybrid starts from r²SCAN's structures and spins and tries no other charge, and r²SCAN takes HSE06's band edges.", "Across a series of dopants on Zr's site in this crystal, r²SCAN, HSE06 and DD-RSH-CAM agree on the trend of the levels that all three give as values. Among 12 dopants, 24 pairs of those levels have the same charges and lie at least 5% of the gap apart in some functional, and all three put 24 of these pairs in the same order. That leaves out any level that one of them doesn't settle, on which they may agree less. On whether a dopant can turn positive, negative, both or neither anywhere in the gap, they agree for 9 of the 10 whose stable charges all three give.", "The remaining notes are on the crystal's structure and ground state.", "The crystal lies 17 meV per atom above another structure of this formula, a measured one (COD 2300296) in space group P2_1/c."]}, "run_times": {"this_property": ["Our DFT code, r²SCAN DFPT permittivity and Born charges with their ground state (12 atoms, 72 k-points, further k-points of its own for the field's response): 13 s on 16 vCPUs (Intel Xeon).", "Our DFT code, RPA@r²SCAN dielectric matrix at one q-point with its ground state (12 atoms, 4 k-points, 1,227 empty bands, 150 eV screening cutoff): 19 s on 16 vCPUs (AMD EPYC).", "Our DFT code, DD-RSH-CAM single point (12 atoms, 36 k-points): 30 s on 16 vCPUs (Intel Xeon).", "Our DFT code, DD-RSH-CAM's screened stand-in single point with band energies (12 atoms, 36 k-points, bands at 8 k-points): 47 s on 16 vCPUs (Intel Xeon).", "Our DFT code, r²SCAN single point (12 atoms, 72 k-points): 4 s on 4 vCPUs (AMD EPYC).", "Our DFT code, HSE06 single point with band energies (12 atoms, 36 k-points, bands at 8 k-points): 55 s on 16 vCPUs (Intel Xeon).", "Our DFT code, r²SCAN single point with band energies (12 atoms, 128 k-points, bands at 4 k-points): 6 s on 4 vCPUs (AMD EPYC).", "Our DFT code, r²SCAN DFPT Γ-point phonons, permittivity and Born charges with their ground state (12 atoms, 72 k-points, further k-points of its own for the field's response): 13 s on 16 vCPUs (AMD EPYC).", "pydefect, finite-size charge corrections, 101 runs: 2 to 3 s each on 4 vCPUs, summing to 4.1 min.", "Its runs, timed or not, include those on the perfect crystal, and the semilocal search for the defect's structures."]}}